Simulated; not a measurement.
{"series": "Ions by the loss of OH from Ge(OH)X, in the gas", "what_changes": "the ligand X", "about": "These values are gathered from the members' own records, and the series may have further members that aren't given here. A pair of members is compared in the methods that have both. The methods disagree on it if two put it in opposite orders, each by more than any stated margin, and it's otherwise too close to tell if one is within that margin. Signs are counted likewise. A percentage is null where the mean size is within the margin. Agreement between methods doesn't show that they're right.", "quantities": [{"quantity": "the threshold at 0 K of dissociative attachment, with the electron on what is lost, in eV", "methods_and_checks": ["A threshold is the least energy that an electron has to bring for the parts at rest, with no barrier or resonance calculated, and a negative one means that the step gives out energy. Single points in PySCF, in a triple-zeta basis with diffuse functions (quadruple zeta for CCSD(T)), on ωB97X-D3(BJ) structures, with a shared spin–orbit shift and, unless the value is vertical, zero-point energy. A member may never have been made. Each ion has the lowest form that any start reached. Other isomers weren't searched for, and may lie lower. Thresholds of attachment aren't checked against measurements."], "members": [{"member": "e⁻ + GeCp(OH) → GeCp + OH⁻ (X = Cp)", "ωB97M-V": 2.63, "PBE0-D3(BJ)": 2.62, "r²SCAN-D4": 2.64, "B2GP-PLYP-D3(BJ)": 2.59, "CCSD(T)": 2.6}, {"member": "e⁻ + GeH(OH) → GeH + OH⁻ (X = H)", "ωB97M-V": 2.54, "PBE0-D3(BJ)": 2.58, "r²SCAN-D4": 2.6, "B2GP-PLYP-D3(BJ)": 2.54, "CCSD(T)": 2.52}, {"member": "e⁻ + GeMe(OH) → GeMe + OH⁻ (X = Me)", "ωB97M-V": 2.67, "PBE0-D3(BJ)": 2.69, "r²SCAN-D4": 2.71, "B2GP-PLYP-D3(BJ)": 2.67, "CCSD(T)": 2.66}, {"member": "e⁻ + GeF(OH) → GeF + OH⁻ (X = F)", "ωB97M-V": 2.9, "PBE0-D3(BJ)": 2.92, "r²SCAN-D4": 2.94, "B2GP-PLYP-D3(BJ)": 2.88, "CCSD(T)": 2.88}, {"member": "e⁻ + GeCl(OH) → GeCl + OH⁻ (X = Cl)", "ωB97M-V": 2.73, "PBE0-D3(BJ)": 2.75, "r²SCAN-D4": 2.77, "B2GP-PLYP-D3(BJ)": 2.72, "CCSD(T)": 2.7}, {"member": "e⁻ + Ge(hmds)(OH) → Ge(hmds) + OH⁻ (X = hmds, bis(trimethylsilyl)amido)", "ωB97M-V": 2.67, "PBE0-D3(BJ)": 2.64, "r²SCAN-D4": 2.67, "B2GP-PLYP-D3(BJ)": 2.63}, {"member": "e⁻ + Ge(OH)2 → Ge(OH) + OH⁻ (X = OH, hydroxo)", "ωB97M-V": 2.81, "PBE0-D3(BJ)": 2.83, "r²SCAN-D4": 2.85, "B2GP-PLYP-D3(BJ)": 2.79, "CCSD(T)": 2.79}, {"member": "e⁻ + Ge(OH)(OiPr) → Ge(OiPr) + OH⁻ (X = OiPr, isopropoxo)", "ωB97M-V": 2.8, "PBE0-D3(BJ)": 2.8, "r²SCAN-D4": 2.82, "B2GP-PLYP-D3(BJ)": 2.76, "CCSD(T)": 2.78}, {"member": "e⁻ + Ge(OH)(OtBu) → Ge(OtBu) + OH⁻ (X = OtBu, tert-butoxo)", "ωB97M-V": 2.8, "PBE0-D3(BJ)": 2.79, "r²SCAN-D4": 2.81, "B2GP-PLYP-D3(BJ)": 2.77, "CCSD(T)": 2.77}, {"member": "e⁻ + Ge(OH)(acac) → Ge(acac) + OH⁻ (X = acac, acetylacetonato)", "ωB97M-V": 2.74, "PBE0-D3(BJ)": 2.68, "r²SCAN-D4": 2.69, "B2GP-PLYP-D3(BJ)": 2.72}, {"member": "e⁻ + Ge(OH)(hfac) → Ge(hfac) + OH⁻ (X = hfac, hexafluoroacetylacetonato)", "ωB97M-V": 2.1, "PBE0-D3(BJ)": 2.06, "r²SCAN-D4": 2.1, "B2GP-PLYP-D3(BJ)": 2.12}, {"member": "e⁻ + Ge(OH)(Me-amd) → Ge(Me-amd) + OH⁻ (X = Me-amd, N,N'-dimethylacetamidinato)", "ωB97M-V": 2.45, "PBE0-D3(BJ)": 2.4, "r²SCAN-D4": 2.38, "B2GP-PLYP-D3(BJ)": 2.39, "CCSD(T)": 2.4}, {"member": "e⁻ + Ge(OH)(iPr-amd) → Ge(iPr-amd) + OH⁻ (X = iPr-amd, N,N'-diisopropylacetamidinato)", "ωB97M-V": 2.45, "PBE0-D3(BJ)": 2.39, "r²SCAN-D4": 2.37, "B2GP-PLYP-D3(BJ)": 2.38}, {"member": "e⁻ + Ge(OH)(dmap) → Ge(dmap) + OH⁻ (X = dmap, 1-dimethylamino-2-propoxo)", "ωB97M-V": 2.72, "PBE0-D3(BJ)": 2.65, "r²SCAN-D4": 2.67, "B2GP-PLYP-D3(BJ)": 2.66}, {"member": "e⁻ + Ge(OH)(dmamp) → Ge(dmamp) + OH⁻ (X = dmamp, 1-dimethylamino-2-methyl-2-propoxo)", "ωB97M-V": 2.76, "PBE0-D3(BJ)": 2.69, "r²SCAN-D4": 2.71, "B2GP-PLYP-D3(BJ)": 2.71}], "agreement": {"margin": 0.05, "all methods": {"on_each_member's_sign": {"agree": 15, "disagree": 0}, "on_each_pair's_order": {"agree": 75, "disagree": 0, "too_close_to_tell": 30}}, "PBE0-D3(BJ) against ωB97M-V": {"on_each_member's_sign": {"agree": 15, "disagree": 0}, "on_each_pair's_order": {"agree": 79, "disagree": 0, "too_close_to_tell": 26}, "mean_difference": -0.0187, "mean_absolute_difference_as_percent_of_the_mean_size": 1.3, "mean_absolute_difference_in_changes_between_members_as_percent_of_their_mean_size": 21.0}, "r²SCAN-D4 against ωB97M-V": {"on_each_member's_sign": {"agree": 15, "disagree": 0}, "on_each_pair's_order": {"agree": 78, "disagree": 0, "too_close_to_tell": 27}, "mean_difference": -0.00267, "mean_absolute_difference_as_percent_of_the_mean_size": 1.4, "mean_absolute_difference_in_changes_between_members_as_percent_of_their_mean_size": 24.9}, "B2GP-PLYP-D3(BJ) against ωB97M-V": {"on_each_member's_sign": {"agree": 15, "disagree": 0}, "on_each_pair's_order": {"agree": 79, "disagree": 0, "too_close_to_tell": 26}, "mean_difference": -0.0293, "mean_absolute_difference_as_percent_of_the_mean_size": 1.2, "mean_absolute_difference_in_changes_between_members_as_percent_of_their_mean_size": 14.1}, "CCSD(T) against ωB97M-V": {"on_each_member's_sign": {"agree": 9, "disagree": 0}, "on_each_pair's_order": {"agree": 31, "disagree": 0, "too_close_to_tell": 5}, "mean_difference": -0.0256, "mean_absolute_difference_as_percent_of_the_mean_size": 0.9, "mean_absolute_difference_in_changes_between_members_as_percent_of_their_mean_size": 7.1}}}, {"quantity": "the threshold at 0 K of dissociative ionisation, in eV", "methods_and_checks": ["A threshold is the least energy that an electron has to bring for the parts at rest, with no barrier or resonance calculated, and a negative one means that the step gives out energy. Single points in PySCF, in a triple-zeta basis with diffuse functions (quadruple zeta for CCSD(T)), on ωB97X-D3(BJ) structures, with a shared spin–orbit shift and, unless the value is vertical, zero-point energy. A member may never have been made. Each ion has the lowest form that any start reached. Other isomers weren't searched for, and may lie lower. The check that follows covers only the members that are marked as within it. On 16 measured thresholds of dissociative ionisation (of halomethanes, three hydrides and three carbonyls), ωB97M-V is off by a mean of 0.25 eV (2.1%), which passes the limit of 3% that was set beforehand, as do its trends."], "members": [{"member": "e⁻ + GeCp(OH) → GeCp⁺ (rearranged) + OH + 2 e⁻ (X = Cp)", "note": "GeCp⁺ has 2 new Ge–C contacts at a bonding distance (2.24 Å). So this value isn't comparable with an intact ion's.", "ωB97M-V": 9.29, "PBE0-D3(BJ)": 9.25, "r²SCAN-D4": 9.38, "B2GP-PLYP-D3(BJ)": 9.35, "CCSD(T)": 9.41}, {"member": "e⁻ + GeH(OH) → GeH⁺ + OH + 2 e⁻ (X = H)", "ωB97M-V": 11.93, "PBE0-D3(BJ)": 12.0, "r²SCAN-D4": 12.21, "B2GP-PLYP-D3(BJ)": 12.01, "CCSD(T)": 12.07}, {"member": "e⁻ + GeMe(OH) → GeMe⁺ + OH + 2 e⁻ (X = Me)", "ωB97M-V": 11.27, "PBE0-D3(BJ)": 11.29, "r²SCAN-D4": 11.45, "B2GP-PLYP-D3(BJ)": 11.36, "CCSD(T)": 11.44}, {"member": "e⁻ + GeF(OH) → GeF⁺ + OH + 2 e⁻ (X = F)", "ωB97M-V": 12.03, "PBE0-D3(BJ)": 12.06, "r²SCAN-D4": 12.19, "B2GP-PLYP-D3(BJ)": 12.09, "CCSD(T)": 12.15}, {"member": "e⁻ + GeCl(OH) → GeCl⁺ + OH + 2 e⁻ (X = Cl)", "ωB97M-V": 11.75, "PBE0-D3(BJ)": 11.75, "r²SCAN-D4": 11.87, "B2GP-PLYP-D3(BJ)": 11.79, "CCSD(T)": 11.86}, {"member": "e⁻ + Ge(hmds)(OH) → Ge(hmds)⁺ + OH + 2 e⁻ (X = hmds, bis(trimethylsilyl)amido)", "ωB97M-V": 10.0, "PBE0-D3(BJ)": 9.88, "r²SCAN-D4": 10.0, "B2GP-PLYP-D3(BJ)": 10.0}, {"member": "e⁻ + Ge(OH)2 → Ge(OH)⁺ + OH + 2 e⁻ (X = OH, hydroxo)", "ωB97M-V": 11.29, "PBE0-D3(BJ)": 11.32, "r²SCAN-D4": 11.43, "B2GP-PLYP-D3(BJ)": 11.35, "CCSD(T)": 11.44}, {"member": "e⁻ + Ge(OH)(OiPr) → Ge(OiPr)⁺ + OH + 2 e⁻ (X = OiPr, isopropoxo)", "ωB97M-V": 10.73, "PBE0-D3(BJ)": 10.72, "r²SCAN-D4": 10.78, "B2GP-PLYP-D3(BJ)": 10.71, "CCSD(T)": 10.84}, {"member": "e⁻ + Ge(OH)(OtBu) → Ge(OtBu)⁺ + OH + 2 e⁻ (X = OtBu, tert-butoxo)", "ωB97M-V": 10.61, "PBE0-D3(BJ)": 10.58, "r²SCAN-D4": 10.64, "B2GP-PLYP-D3(BJ)": 10.58, "CCSD(T)": 10.71}, {"member": "e⁻ + Ge(OH)(acac) → Ge(acac)⁺ + OH + 2 e⁻ (X = acac, acetylacetonato)", "ωB97M-V": 9.82, "PBE0-D3(BJ)": 9.74, "r²SCAN-D4": 9.86, "B2GP-PLYP-D3(BJ)": 9.82}, {"member": "e⁻ + Ge(OH)(hfac) → Ge(hfac)⁺ + OH + 2 e⁻ (X = hfac, hexafluoroacetylacetonato)", "ωB97M-V": 10.87, "PBE0-D3(BJ)": 10.79, "r²SCAN-D4": 10.93, "B2GP-PLYP-D3(BJ)": 10.89}, {"member": "e⁻ + Ge(OH)(Me-amd) → Ge(Me-amd)⁺ + OH + 2 e⁻ (X = Me-amd, N,N'-dimethylacetamidinato)", "ωB97M-V": 9.77, "PBE0-D3(BJ)": 9.73, "r²SCAN-D4": 9.87, "B2GP-PLYP-D3(BJ)": 9.79, "CCSD(T)": 9.89}, {"member": "e⁻ + Ge(OH)(iPr-amd) → Ge(iPr-amd)⁺ + OH + 2 e⁻ (X = iPr-amd, N,N'-diisopropylacetamidinato)", "ωB97M-V": 9.61, "PBE0-D3(BJ)": 9.55, "r²SCAN-D4": 9.7, "B2GP-PLYP-D3(BJ)": 9.63}, {"member": "e⁻ + Ge(OH)(dmap) → Ge(dmap)⁺ + OH + 2 e⁻ (X = dmap, 1-dimethylamino-2-propoxo)", "ωB97M-V": 9.6, "PBE0-D3(BJ)": 9.49, "r²SCAN-D4": 9.58, "B2GP-PLYP-D3(BJ)": 9.55}, {"member": "e⁻ + Ge(OH)(dmamp) → Ge(dmamp)⁺ + OH + 2 e⁻ (X = dmamp, 1-dimethylamino-2-methyl-2-propoxo)", "ωB97M-V": 9.58, "PBE0-D3(BJ)": 9.46, "r²SCAN-D4": 9.56, "B2GP-PLYP-D3(BJ)": 9.53}], "agreement": {"margin": 0.05, "all methods": {"on_each_member's_sign": {"agree": 15, "disagree": 0}, "on_each_pair's_order": {"agree": 99, "disagree": 0, "too_close_to_tell": 6}}, "PBE0-D3(BJ) against ωB97M-V": {"on_each_member's_sign": {"agree": 15, "disagree": 0}, "on_each_pair's_order": {"agree": 100, "disagree": 0, "too_close_to_tell": 5}, "mean_difference": -0.036, "mean_absolute_difference_as_percent_of_the_mean_size": 0.5, "mean_absolute_difference_in_changes_between_members_as_percent_of_their_mean_size": 6.3}, "r²SCAN-D4 against ωB97M-V": {"on_each_member's_sign": {"agree": 15, "disagree": 0}, "on_each_pair's_order": {"agree": 99, "disagree": 0, "too_close_to_tell": 6}, "mean_difference": 0.0867, "mean_absolute_difference_as_percent_of_the_mean_size": 0.9, "mean_absolute_difference_in_changes_between_members_as_percent_of_their_mean_size": 8.5}, "B2GP-PLYP-D3(BJ) against ωB97M-V": {"on_each_member's_sign": {"agree": 15, "disagree": 0}, "on_each_pair's_order": {"agree": 100, "disagree": 0, "too_close_to_tell": 5}, "mean_difference": 0.02, "mean_absolute_difference_as_percent_of_the_mean_size": 0.4, "mean_absolute_difference_in_changes_between_members_as_percent_of_their_mean_size": 4.8}, "CCSD(T) against ωB97M-V": {"on_each_member's_sign": {"agree": 9, "disagree": 0}, "on_each_pair's_order": {"agree": 35, "disagree": 0, "too_close_to_tell": 1}, "mean_difference": 0.127, "mean_absolute_difference_as_percent_of_the_mean_size": 1.2, "mean_absolute_difference_in_changes_between_members_as_percent_of_their_mean_size": 2.3}}}, {"quantity": "the threshold at 0 K of dissociative attachment, with the electron on what remains, in eV", "methods_and_checks": ["A threshold is the least energy that an electron has to bring for the parts at rest, with no barrier or resonance calculated, and a negative one means that the step gives out energy. Single points in PySCF, in a triple-zeta basis with diffuse functions (quadruple zeta for CCSD(T)), on ωB97X-D3(BJ) structures, with a shared spin–orbit shift and, unless the value is vertical, zero-point energy. A member may never have been made. Each ion has the lowest form that any start reached. Other isomers weren't searched for, and may lie lower. Thresholds of attachment aren't checked against measurements."], "members": [{"member": "e⁻ + GeCp(OH) → GeCp⁻ (rearranged) + OH (X = Cp)", "note": "GeCp⁻ has 2 stretched or broken Ge–C bonds (2.87 Å). So this value isn't comparable with an intact ion's.", "ωB97M-V": 3.75, "PBE0-D3(BJ)": 3.53, "r²SCAN-D4": 3.5, "B2GP-PLYP-D3(BJ)": 3.72, "CCSD(T)": 3.69}, {"member": "e⁻ + GeH(OH) → GeH⁻ + OH (X = H)", "ωB97M-V": 3.19, "PBE0-D3(BJ)": 2.94, "r²SCAN-D4": 2.87, "B2GP-PLYP-D3(BJ)": 3.2, "CCSD(T)": 3.14}, {"member": "e⁻ + GeMe(OH) → GeMe⁻ + OH (X = Me)", "ωB97M-V": 3.67, "PBE0-D3(BJ)": 3.42, "r²SCAN-D4": 3.36, "B2GP-PLYP-D3(BJ)": 3.66, "CCSD(T)": 3.61}, {"member": "e⁻ + GeF(OH) → GeF⁻ + OH (X = F)", "ωB97M-V": 3.7, "PBE0-D3(BJ)": 3.45, "r²SCAN-D4": 3.43, "B2GP-PLYP-D3(BJ)": 3.7, "CCSD(T)": 3.69}, {"member": "e⁻ + GeCl(OH) → GeCl⁻ + OH (X = Cl)", "ωB97M-V": 3.22, "PBE0-D3(BJ)": 3.01, "r²SCAN-D4": 2.99, "B2GP-PLYP-D3(BJ)": 3.21, "CCSD(T)": 3.19}, {"member": "e⁻ + Ge(hmds)(OH) → Ge(hmds)⁻ + OH (X = hmds, bis(trimethylsilyl)amido)", "ωB97M-V": 3.59, "PBE0-D3(BJ)": 3.35, "r²SCAN-D4": 3.32, "B2GP-PLYP-D3(BJ)": 3.59}, {"member": "e⁻ + Ge(OH)2 → Ge(OH)⁻ + OH (X = OH, hydroxo)", "ωB97M-V": 3.98, "PBE0-D3(BJ)": 3.74, "r²SCAN-D4": 3.72, "B2GP-PLYP-D3(BJ)": 3.99, "CCSD(T)": 3.96}, {"member": "e⁻ + Ge(OH)(OiPr) → Ge(OiPr)⁻ + OH (X = OiPr, isopropoxo)", "ωB97M-V": 3.87, "PBE0-D3(BJ)": 3.62, "r²SCAN-D4": 3.6, "B2GP-PLYP-D3(BJ)": 3.88, "CCSD(T)": 3.86}, {"member": "e⁻ + Ge(OH)(OtBu) → Ge(OtBu)⁻ + OH (X = OtBu, tert-butoxo)", "ωB97M-V": 3.9, "PBE0-D3(BJ)": 3.65, "r²SCAN-D4": 3.62, "B2GP-PLYP-D3(BJ)": 3.91, "CCSD(T)": 3.88}, {"member": "e⁻ + Ge(OH)(acac) → Ge(acac)⁻ + OH (X = acac, acetylacetonato)", "note": "The singlet of Ge(acac)⁻ lies too close to its triplet to be sure of its spin.", "ωB97M-V": 3.85, "PBE0-D3(BJ)": 3.55, "r²SCAN-D4": 3.53, "B2GP-PLYP-D3(BJ)": 3.86}, {"member": "e⁻ + Ge(OH)(hfac) → Ge(hfac)⁻ + OH (X = hfac, hexafluoroacetylacetonato)", "note": "The methods disagree on the spin of Ge(hfac)⁻: the singlet is lower in B2GP-PLYP-D3(BJ), by up to 0.04 eV. The relaxed Ge(hfac)⁻ is taken as the triplet in every method.", "ωB97M-V": 2.26, "PBE0-D3(BJ)": 2.0, "r²SCAN-D4": 2.0, "B2GP-PLYP-D3(BJ)": 2.3}, {"member": "e⁻ + Ge(OH)(Me-amd) → Ge(Me-amd)⁻ (rearranged) + OH (X = Me-amd, N,N'-dimethylacetamidinato)", "note": "Ge(Me-amd)⁻ has 1 stretched or broken Ge–N bond (4.23 Å). So this value isn't comparable with an intact ion's.", "ωB97M-V": 4.18, "PBE0-D3(BJ)": 3.99, "r²SCAN-D4": 3.94, "B2GP-PLYP-D3(BJ)": 4.17, "CCSD(T)": 4.11}, {"member": "e⁻ + Ge(OH)(iPr-amd) → Ge(iPr-amd)⁻ (rearranged) + OH (X = iPr-amd, N,N'-diisopropylacetamidinato)", "note": "Ge(iPr-amd)⁻ has 1 stretched or broken Ge–N bond (4.18 Å). So this value isn't comparable with an intact ion's.", "ωB97M-V": 4.01, "PBE0-D3(BJ)": 3.8, "r²SCAN-D4": 3.75, "B2GP-PLYP-D3(BJ)": 4.01}, {"member": "e⁻ + Ge(OH)(dmap) → Ge(dmap)⁻ (rearranged) + OH (X = dmap, 1-dimethylamino-2-propoxo)", "note": "Ge(dmap)⁻ has 1 stretched or broken Ge–N bond (4.38 Å). So this value isn't comparable with an intact ion's.", "ωB97M-V": 4.4, "PBE0-D3(BJ)": 4.14, "r²SCAN-D4": 4.12, "B2GP-PLYP-D3(BJ)": 4.46}, {"member": "e⁻ + Ge(OH)(dmamp) → Ge(dmamp)⁻ (rearranged) + OH (X = dmamp, 1-dimethylamino-2-methyl-2-propoxo)", "note": "Ge(dmamp)⁻ has 1 stretched or broken Ge–N bond (4.86 Å). So this value isn't comparable with an intact ion's.", "ωB97M-V": 4.34, "PBE0-D3(BJ)": 4.09, "r²SCAN-D4": 4.06, "B2GP-PLYP-D3(BJ)": 4.39}], "agreement": {"margin": 0.05, "all methods": {"on_each_member's_sign": {"agree": 15, "disagree": 0}, "on_each_pair's_order": {"agree": 95, "disagree": 0, "too_close_to_tell": 10}}, "PBE0-D3(BJ) against ωB97M-V": {"on_each_member's_sign": {"agree": 15, "disagree": 0}, "on_each_pair's_order": {"agree": 96, "disagree": 0, "too_close_to_tell": 9}, "mean_difference": -0.242, "mean_absolute_difference_as_percent_of_the_mean_size": 6.5, "mean_absolute_difference_in_changes_between_members_as_percent_of_their_mean_size": 5.0}, "r²SCAN-D4 against ωB97M-V": {"on_each_member's_sign": {"agree": 15, "disagree": 0}, "on_each_pair's_order": {"agree": 96, "disagree": 0, "too_close_to_tell": 9}, "mean_difference": -0.273, "mean_absolute_difference_as_percent_of_the_mean_size": 7.3, "mean_absolute_difference_in_changes_between_members_as_percent_of_their_mean_size": 5.3}, "B2GP-PLYP-D3(BJ) against ωB97M-V": {"on_each_member's_sign": {"agree": 15, "disagree": 0}, "on_each_pair's_order": {"agree": 98, "disagree": 0, "too_close_to_tell": 7}, "mean_difference": 0.00933, "mean_absolute_difference_as_percent_of_the_mean_size": 0.5, "mean_absolute_difference_in_changes_between_members_as_percent_of_their_mean_size": 4.6}, "CCSD(T) against ωB97M-V": {"on_each_member's_sign": {"agree": 9, "disagree": 0}, "on_each_pair's_order": {"agree": 32, "disagree": 0, "too_close_to_tell": 4}, "mean_difference": -0.0367, "mean_absolute_difference_as_percent_of_the_mean_size": 1.0, "mean_absolute_difference_in_changes_between_members_as_percent_of_their_mean_size": 7.3}}}]}